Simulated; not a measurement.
{"formula": "Sc2S3", "space_group": "P-1", "property": "self-trapping of a carrier as a small polaron", "of": {"carrier": "hole"}, "method": {"name": "r²SCAN supercell at one k-point, searched from several distortions in PBEsol, with the carrier's self-interaction avoided by taking its energy from an orbital of the distorted, neutral cell and its forces from a run with a twentieth of it, and corrected for the cell's size", "program": "VASP 6.6.1, with our DFT code for the permittivities, and pydefect 0.10.1 for the correction", "known_error": "In 34 cases in oxides and halides, of which only three were free holes, it agreed with measurement on whether a carrier traps itself."}, "notes": ["Only a few of the crystal's bonds and sites were distorted, so a trap elsewhere isn't ruled out.", "The remaining notes are on the crystal's structure and ground state.", "The gap in r²SCAN is typically 20 to 30% too narrow, by our tests."], "caution": "The crystal's structure or ground state is in some doubt; see the notes after the results.", "values": {"trapping_energy_eV": 0.0}, "structure": {"cell": {"a": 6.41, "b": 6.409, "c": 12.266, "alpha": 79.98, "beta": 85.02, "gamma": 60.04}, "sites": [["Sc", "1a", 0, 0, 0], ["Sc", "1g", 0, 0.5, 0.5], ["Sc", "2i", 0.3324, 0.3327, 0], ["Sc", "2i", 0.3329, 0.8409, 0.4778], ["Sc", "2i", 0.3349, 0.7474, 0.7531], ["S", "2i", 0.0086, 0.7069, 0.8806], ["S", "2i", 0.0258, 0.1134, 0.6186], ["S", "2i", 0.3214, 0.4858, 0.6185], ["S", "2i", 0.3335, 0.0309, 0.8806], ["S", "2i", 0.343, 0.6171, 0.1213], ["S", "2i", 0.3467, 0.218, 0.3815]], "relaxed_in": "r²SCAN", "starting_structure": "a guess, made by putting other elements into another crystal's structure, and relaxing or resizing it with learned potentials"}, "ground_state": {"method": "r²SCAN", "program": "our DFT code", "energy_above_hull_meV_per_atom": 12, "magnetic_order": "none"}, "notes_on_the_results": {"notes": ["The supercell has 60 atoms, and its images lie 11.1 Å apart. In that cell, at one mean-value k-point, away from Γ, VASP relaxed five starting distortions with PBEsol, and then with r²SCAN the two lowest that stayed localised and the likeliest that didn't. In r²SCAN, at that k-point, the undistorted cell's highest filled orbital is 89% on S and 11% on Sc, counting only what lies within spheres about the atoms.", "No self-trapped hole was found. Held on and around one S (one with 4 Sc neighbours), it costs 0.21 eV more than a free hole at the valence-band top, and is on the verge of spreading out. So the trapping energy is given as 0. A large polaron, wider than the cell, isn't ruled out.", "A starting distortion around a single atom was calculated for S, and for no other element. A lower state may have been missed, since the starting structures covered three of the six sites of S.", "The remaining notes are on the crystal's structure and ground state.", "The crystal lies 12 meV per atom above another structure of this formula, one from the Materials Project in space group Fddd."]}, "run_times": {"this_property": ["Our DFT code, r²SCAN single point (20 atoms, 24 k-points): 12 s on 4 vCPUs (AMD EPYC).", "Our DFT code, r²SCAN DFPT Γ-point phonons, permittivity and Born charges with their ground state (20 atoms, 40 k-points, further k-points of its own for the field's response): 1.8 min on 16 vCPUs (AMD EPYC).", "pydefect, finite-size charge corrections, 8 runs: 3 to 5 s each on 4 vCPUs (AMD EPYC), summing to 27 s."]}}